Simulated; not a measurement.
{"formula": "V3Co2Pt2", "space_group": "Cmmm", "property": "electric field gradients and quadrupole couplings", "method": {"name": "r²SCAN", "program": "our DFT code", "known_error": "In our tests on 74 crystals, none a known magnet or with a U, 83 quadrupole couplings lay typically 10% from the measured ones, but small ones can be far off, and in four salts with nearly degenerate d orbitals Fe's Mössbauer splittings were mostly 1.6 to 3 times too large."}, "notes": ["The gradients are for atoms at rest. Vzz is the tensor's principal value of largest size. A coupling is the size of eQVzz/h, for the isotope's tabulated quadrupole moment Q (Stone, IAEA, INDC(NDS)-0833, 2021). A site's number counts its element's sites in the structure's order. The gradients are calculated with harder PAW data than usual, which can change the gradients at elements other than Pt by about a tenth.", "Spin–orbit coupling is left out, which can move the gradients at and beside Pt. In our tests it moved some heavy elements' by next to nothing, and Bi's in Bi₂Se₃ by over half.", "The gradient at Pt is what is left of large parts that cancel. In our repeats of gradients over 0.3 × 10²¹ V/m² that passed our other checks, our DFT code's and VASP's sizes differed by over a quarter at 3 of 36 sites of Pd and 12 of 55 of Pt.", "The gradients are those of the magnetic state, whose order, uneven filling of the orbitals or slight distortion can give a site a gradient or an asymmetry that the structure's symmetry forbids. Where it makes a site's atoms differ, the largest is given. An NQR line leaves out the hyperfine field of that order, which would split it.", "The remaining notes are on the crystal's structure and ground state.", "r²SCAN puts the magnetic metals Cr, Fe and Co too low in energy beside many of their compounds, so one that has been made can seem unstable, most of all where that element is among its competing phases.", "r²SCAN can give a metal moments that are too large, or that the real one lacks, and can choose the wrong order."], "caution": "Some of these results are doubtful; see the notes after them.", "structure": {"cell": {"a": 3.793, "b": 18.151, "c": 2.7}, "sites": [["V", "2a", 0, 0, 0], ["V", "4i", 0, 0.1611, 0], ["Co", "4j", 0, 0.285, 0.5], ["Pt", "4j", 0, 0.4242, 0.5]], "relaxed_in": "r²SCAN", "starting_structure": "a calculated one from the Alexandria database"}, "values": {"sites": {"V1": {"Vzz_1e21_V_per_m2": 1.75, "asymmetry": 0.99, "isotope": "51V", "quadrupole_coupling_size_MHz": 2.21, "highest_NQR_line_MHz": 0.423}, "V2": {"Vzz_1e21_V_per_m2": 0.3, "asymmetry": 0.36, "isotope": "51V", "quadrupole_coupling_size_MHz": 0.373, "highest_NQR_line_MHz": 0.079}, "Co": {"Vzz_1e21_V_per_m2": 2.82, "asymmetry": 0.47, "isotope": "59Co", "quadrupole_coupling_size_MHz": 28.7, "highest_NQR_line_MHz": 6.0}}}, "ground_state": {"method": "r²SCAN", "program": "our DFT code", "energy_above_hull_meV_per_atom": 129, "magnetic_order": "ferrimagnetic", "kind_of_order_is_decided_in_this_method": false}, "notes_on_the_results": {"notes": ["By Löwdin's projections, Pt's d orbitals hold 8.92 electrons, and dxy + dx²−y² − (dxz + dyz)/2 − dz² is −0.02, with z along the axis of Vzz. These counts move charge from anions to cations, so they compare only between sites with like neighbours, and to about 0.03 electron. A positive imbalance makes Vzz more positive, but uneven p orbitals, which aren't counted, often outweigh it.", "At V1, V2 and Co, a coarser mesh of k-points may change the gradient by up to a quarter, or by 0.04 × 10²¹ V/m² where it is small.", "Where the asymmetry is near 1, Vzz's sign and axis say little.", "The remaining notes are on the crystal's structure and ground state.", "The magnetic order is undecided, since the lowest states are too close to rank with confidence."]}, "run_times": {"this_property": ["Our DFT code, r²SCAN single point with electric field gradients, 2 runs (7 atoms, spin-polarised, 800 eV cutoff): 3.1 min (2,080 k-points) and 4.9 min (4,250 k-points) on 16 vCPUs (Intel Xeon).", "Our DFT code, r²SCAN single point (7 atoms, 960 k-points, spin-polarised): 45 s on 16 vCPUs (Intel Xeon).", "Together these used 2.3 vCPU-hours."]}}